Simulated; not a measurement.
{"formula": "NaAlF4", "space_group": "P2_1/c", "property": "relaxed structure and formation energy", "method": {"name": "r²SCAN", "program": "dft", "known_error": "On oxides and halides in our tests, it missed measured formation enthalpies by 0.07 eV per atom and volumes by 1% on average. Its competing phases and elements may have used any of our builds. Put on one zero, their energies agreed within 0.13 meV per atom in nine of ten, but about one magnetic run in fifty ended in another state."}, "notes": ["A learned potential took the relaxation's first steps, and DFT finished it. No distortion of lower symmetry was looked for, except any that an order of spins or orbitals brings, so the crystal may be unstable against one.", "The hull is built from a list of measured and predicted phases of these elements, in the same method. Most of those were relaxed by a learned potential and then loosely by DFT, which in a few left the potential's cell as it was.", "A label such as F1 counts that element's sites, in the structure's order.", "The formation energy is relative to bcc Na, fcc Al and F₂ molecules.", "The gap of a halide in r²SCAN is typically 25 to 35% too narrow, by our tests."], "structure": {"cell": {"a": 5.724, "b": 4.741, "c": 5.266, "beta": 106.78}, "sites": [["Na", "2a", 0, 0, 0], ["Al", "2d", 0.5, 0, 0.5], ["F", "4e", 0.2034, 0.1339, 0.4117], ["F", "4e", 0.4043, 0.725, 0.6996]], "relaxed_in": "r²SCAN", "before_relaxation": {"source": "a calculated one from the Alexandria database", "space_group": "P2_1/c", "cell": {"a": 5.799, "b": 4.832, "c": 5.338, "beta": 106.29}, "sites": [["Na", "2a", 0, 0, 0], ["Al", "2d", 0.5, 0, 0.5], ["F", "4e", 0.2043, 0.1318, 0.4111], ["F", "4e", 0.4049, 0.7315, 0.7058]]}}, "values": {"formation_energy_eV_per_atom": -3.603, "energy_above_hull_meV_per_atom": 11, "cohesive_energy_eV_per_atom": 4.97, "band_gap_eV": 7.99, "gap_is_direct": true, "least_direct_gap_eV": 7.99, "density_g_per_cm3": 3.06, "volume_Å3_per_atom": 11.4, "magnetic_order": "none", "dimensions_of_bonding": 3, "is_polar": false, "nearest_neighbours_Å": {"Al–F": 1.75, "Na–F": 2.21}, "neighbours": {"Na": "6 F (2 at 2.21, 2 at 2.24 and 2 at 2.49 Å)", "Al": "6 F (2 at 1.75 and 4 at 1.85 Å) [AlF₆ octahedron]", "F1": "1 Al at 1.75 Å and 2 Na at 2.21 and 2.24 Å", "F2": "2 Al at 1.85 Å (146° apart) and 1 Na at 2.49 Å"}, "shortest_distances_of_other_pairs_Å": {"Na–Al": 3.28, "Na–Na": 3.54, "Al–Al": 3.54}, "lowest_mixture_of_other_formulas": [{"formula": "Na5Al3F14", "space_group": "P4/mnc", "share_of_atoms": 0.733, "formation_energy_eV_per_atom": -3.521, "structure_is_from": "the Materials Project"}, {"formula": "AlF3", "space_group": "R-3c", "share_of_atoms": 0.267, "formation_energy_eV_per_atom": -3.87, "structure_is_from": "the Materials Project"}], "energy_above_that_mixture_meV_per_atom": 11}, "measured": ["Measured on NaAlF4 (Cmcm): volume 11.84 Å³/atom (diffraction).", "Measured on NaAlF4 (Cmcm): volume 11.86 Å³/atom (293 K, diffraction)."], "notes_on_the_results": {"notes": ["Through its 6 F, Na shares edges with 2 Al, and corners with 4 Na (Na–F–Na 106°) and 4 Al. Through its 6 F, Al shares edges with 2 Na, and corners with 4 Na and 4 Al (Al–F–Al 146°).", "Another structure of this formula, a measured one (COD 1507767) in space group Cmcm, lies 9 meV per atom below the crystal. That structure has a formation energy of −3.612 eV per atom and 11.8 Å³ per atom, and is listed with 12 atoms in its primitive cell. On its own mesh of k-points, that structure's gap is 7.7 eV in r²SCAN.", "No moments survive from a start with parallel spins.", "The band gap is direct, at Γ."]}, "run_times": {"relaxation_and_ground_state": ["The learned potential PET-MAD, first guess at the structure, which DFT may not use (12 atoms): 11 s on 4 vCPUs (AMD EPYC).", "r²SCAN single point, 2 runs (12 atoms): 9 s (72 k-points, spin-polarised) and 12 s (294 k-points) on 4 vCPUs (Intel Xeon).", "r²SCAN relaxation (12 atoms, 72 k-points, 6 steps): 9 s on 4 vCPUs (Intel Xeon).", "r²SCAN single point with band energies (12 atoms, 72 k-points, bands at 152 k-points): 5 s on 16 vCPUs (Intel Xeon).", "r²SCAN single point with band energies (12 atoms, 72 k-points, bands at 5 k-points): 7 s on 4 vCPUs (Intel Xeon).", "Together these used 4.5 vCPU-minutes."]}}